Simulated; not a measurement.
{"film": "phosphosilicate glass with one P to eight Si", "guest": "Y", "method": "Plane-wave PAW DFT in our DFT code, at Γ, in fixed periodic cells with one added atom of the guest. Many starts were proposed by a learned potential, and r²SCAN found every structure here, with a cutoff of 330 eV, coarse grids and a held total spin. Energies are single points at those structures, with a free spin and the program's search for lower electronic states, in r²SCAN, r²SCAN+rVV10 and PBEsol at 570 eV, and in HSE06 and DD-PBE0 at 510 eV. (The cutoffs are smooth, and the program's warnings quote their upper ends, 10% higher.) Another method may prefer another site, spin or path than r²SCAN's. DD-PBE0 is PBE0 with 1/ε∞ of exact exchange, here 0.46. A full shell with a wide gap was tested for a magnetic state only in r²SCAN. There is no spin–orbit coupling, and no thermal or zero-point term. A cell's highest filled and lowest empty Kohn–Sham levels are given where they lie at the guest, shifted for its images, which can put them outside the gap.", "cells": "The film is modelled by 5 periodic cells, with no surface, which were chosen from 12 for a low energy and a wide gap. Each was built from chosen groups, with no dangling bond, by Wooten, Winer and Weaire's bond switching on our own rough springs, at a chosen 2.2 g/cm³, so its chemistry is assumed, and a deposited film has more defects. The learned potential PET-MAD-S 1.6 then relaxed each, with or without a brief anneal, and kept whichever of 50 or more local disturbances lowered it, and r²SCAN+rVV10 relaxed it to zero stress. This record uses 3 of them.", "check_against_measurements": "We found no measured energy of solution or charge level to check these against. Ten ions' bonds in silica, two silicate glasses and As₂Se₃ were a mean of 3.7% from those in X-ray absorption, and mostly too long, which missed our mark of 3%. The measured ions have compensating charges nearby, which these lack, and six are in a glass of another composition.", "known_errors": "Cells scatter by a median 0.14 eV, and in 10 trials another seed's first search moved the stablest energy by a mean of 0.15 eV (each about 6% of a typical one), and at worst by 0.65 eV. In cells four times as large, 9 energies at charge +1 moved by a mean of 0.02 eV (about 1%), 16 at +2 by 0.10 eV (2%), and 10 at higher charges by 0.25 eV (5%), and at worst by 0.53 eV. About a tenth of charged sites have a potential that is centred away from the guest, and can be further off. VASP's r²SCAN, at the same structures, differed from 21 energies of solution by a mean of 0.04 eV (1.5%). A search twice as hard found a site over 0.1 eV lower for 16 of 81 charges, and ended that much higher for 3. Real films have rarer and deeper sites, and other defects, than a few small cells do, and their density may differ.", "film_alone": {"atoms_in_a_cell": {"Si": 32, "P": 4, "O": 74}, "density_g_per_cm3": 2.31, "r²SCAN_permittivity_at_Γ_as_a_median_of_three_cells": {"static": 4.0, "optical": 2.19}, "gap_at_Γ_eV": {"r²SCAN": 6.0, "r²SCAN+rVV10": 5.88, "PBEsol": 5.3, "HSE06": 7.1, "DD-PBE0": 10.04}}, "definitions": "An energy of solution is that of moving one atom from its own crystal (hcp Y, relaxed in each semilocal method on a dense mesh), or from the vacuum, to the lowest site found in a cell. Any electrons go to or from the middle of that method's gap. A real contact sets another Fermi level, and each eV higher adds the charge × 1 eV, so a negative energy needn't mean that the metal dissolves. A charge is the whole cell's, and needn't be the guest's oxidation state. Its images are corrected by Kumagai and Oba's scheme. Charges from 0 to +3 were tried. A learned potential relaxed over 100 starts in a cell, in its voids and its bonds, and at each charge r²SCAN relaxed the lowest few and some others. In cell 3 r²SCAN also started from low sites found there for Ga. The guest replaces no atom, so a slow reaction with the film could end lower. A charge has values only if r²SCAN leaves no loose electron, hole or spin in the film in at least half of the cells, though the film's own bonds may take up or give a pair of electrons. A level under 0 or over the gap lies in a band. Two of the film's atoms count as bonded up to 0.33 Å over their covalent radii's sum, unless both are Si, Ge, B or P and they share two or more N, O or C neighbours. A bond is listed as broken or made only if their distance also changes by over 0.5 Å, and a metal's contacts with metals, Si or Ge aren't listed.", "stablest_charge_at_mid-gap": {"r²SCAN": "+1", "r²SCAN+rVV10": "+1", "PBEsol": "+1", "HSE06": "+1", "DD-PBE0": "+1"}, "its_mean_energy_of_solution_eV": {"from_its_crystal": {"r²SCAN": -3.6, "r²SCAN+rVV10": -3.79, "PBEsol": -3.32}, "from_the_free_atom": {"r²SCAN": -7.71, "r²SCAN+rVV10": -8.12, "PBEsol": -7.93, "HSE06": -7.63, "DD-PBE0": -7.96}}, "references'_moments_μB": {"the_free_atom": 1.0, "an_atom_of_its_crystal": {"r²SCAN": 0.7, "r²SCAN+rVV10": 0.6, "PBEsol": 0.0}}, "mean_charge_levels_over_the_valence_edge_eV": {"r²SCAN": {"+3/+1": 1.5, "+1/0": 4.4}, "r²SCAN+rVV10": {"+3/+1": 1.5, "+1/0": 4.37}, "PBEsol": {"+3/+1": 1.23, "+1/0": 4.16}, "HSE06": {"+3/+1": 2.39, "+1/0": 5.38}, "DD-PBE0": {"+3/+1": 4.25, "+1/0": 7.26}}, "methods_agree_on": {"the_stablest_charge": true, "the_sign_from_its_crystal": true, "the_sign_from_the_free_atom": true}, "by_charge": {"0": {"mean_from_its_crystal_eV": {"r²SCAN": -2.2, "r²SCAN+rVV10": -2.36, "PBEsol": -1.81}, "mean_from_the_free_atom_eV": {"r²SCAN": -6.31, "r²SCAN+rVV10": -6.69, "PBEsol": -6.42, "HSE06": -5.8, "DD-PBE0": -5.72}, "r²SCAN_lowest_sites": {"cell 1": {"from_its_crystal_eV": -2.8, "the_same_in_VASP_6.6.1_eV": -2.82, "film's_bonds_changed": {"broken": {"P–O": 2}}, "neighbours_Å": "O 2.09, O 2.15, O 2.26, O 2.36, O 2.52, O 2.58, O 2.82", "guest's_Bader_charge_e": 2.29, "cell's_moment_μB": 1.0, "guest's_Hirshfeld_moment_μB": 0.03, "highest_filled_level": {"over_the_film's_valence_edge_eV": 3.73, "share_on_the_guest": 0.02}, "lowest_empty_level": {"over_the_film's_valence_edge_eV": 5.6, "share_on_the_guest": 0.05}, "atoms_within_3.6_Å_of_the_guest_xyz": "O 0.58 -0.36 -1.98; O -2.09 -0.09 -0.50; O -0.02 -1.80 1.37; O 2.00 -0.43 1.17; O 1.75 1.80 -0.21; O -0.46 2.48 0.56; O -0.37 -2.52 -1.21; P 1.36 -1.55 1.93; P 0.47 -1.83 -2.52; Si 0.99 3.17 0.23; P -3.11 -0.31 -1.60"}, "cell 2": {"from_its_crystal_eV": -1.67, "film's_bonds_changed": {"broken": {"P–O": 2}}, "neighbours_Å": "O 2.07, O 2.10, O 2.10, O 2.71, O 2.71, O 2.79", "guest's_Bader_charge_e": 2.24, "cell's_moment_μB": 1.0, "guest's_Hirshfeld_moment_μB": 0.03, "highest_filled_level": {"over_the_film's_valence_edge_eV": 3.94, "share_on_the_guest": 0.02}, "lowest_empty_level": {"over_the_film's_valence_edge_eV": 5.77, "share_on_the_guest": 0.06}, "atoms_within_3.6_Å_of_the_guest_xyz": "O 0.93 -1.04 1.53; O -1.59 1.07 0.86; O -1.09 -1.62 -0.77; O 1.87 0.35 -1.92; O 1.78 1.84 0.89; O 1.42 -2.05 -1.24; Si -0.13 -2.49 -1.68; Si 1.31 -0.50 2.95; O -2.68 -0.97 1.82; Si 2.57 -1.15 -1.91; P -2.83 0.69 1.76; O 0.71 1.03 3.17; O 0.40 2.40 -2.50; Si 1.27 2.32 2.41"}, "cell 3": {"from_its_crystal_eV": -2.12, "film's_bonds_changed": {"broken": {"P–O": 2}}, "neighbours_Å": "O 2.09, O 2.12, O 2.14, O 2.58, O 2.62, O 2.64, O 2.67", "guest's_Bader_charge_e": 2.27, "cell's_moment_μB": 1.0, "guest's_Hirshfeld_moment_μB": 0.02, "highest_filled_level": {"over_the_film's_valence_edge_eV": 3.72, "share_on_the_guest": 0.01}, "lowest_empty_level": {"over_the_film's_valence_edge_eV": 5.6, "share_on_the_guest": 0.02}, "atoms_within_3.6_Å_of_the_guest_xyz": "O -1.20 -1.70 0.12; O 1.90 0.57 -0.74; O 0.29 0.52 2.05; O 1.40 -1.65 1.40; O 0.20 -1.77 -1.92; O -2.11 0.84 -1.35; O -0.65 2.57 -0.27; P 0.93 -0.71 2.79; Si -0.88 -2.75 -1.02; Si -1.55 2.36 -1.64; Si 2.77 1.86 -0.52; O -3.30 0.32 0.92; Si -3.50 0.21 -0.68"}}}, "+1": {"mean_from_its_crystal_eV": {"r²SCAN": -3.6, "r²SCAN+rVV10": -3.79, "PBEsol": -3.32}, "mean_from_the_free_atom_eV": {"r²SCAN": -7.71, "r²SCAN+rVV10": -8.12, "PBEsol": -7.93, "HSE06": -7.63, "DD-PBE0": -7.96}, "r²SCAN_lowest_sites": {"cell 1": {"from_its_crystal_eV": -3.83, "the_same_in_VASP_6.6.1_eV": -3.83, "charge_correction_in_that_eV": 0.47, "film's_bonds_changed": {"broken": {"P–O": 1}}, "neighbours_Å": "O 2.10, O 2.23, O 2.26, O 2.30, O 2.48, O 2.49", "guest's_Bader_charge_e": 2.3, "cell's_moment_μB": 0, "highest_filled_level": {"over_the_film's_valence_edge_eV": 0.31, "share_on_the_guest": 0.02}, "atoms_within_3.6_Å_of_the_guest_xyz": "O 0.54 -0.75 -1.89; O -0.07 -1.87 1.20; O -2.06 -0.21 -0.91; O 1.98 -0.56 1.03; O 1.80 1.68 -0.29; O -0.47 2.40 0.48; P 1.33 -1.70 1.77; Si 1.00 3.06 0.11; P 0.16 -2.10 -2.55; O -0.03 -3.08 -1.25; P -2.60 -1.02 -2.04; O -2.65 1.75 1.59"}, "cell 2": {"from_its_crystal_eV": -3.72, "charge_correction_in_that_eV": 0.46, "film's_bonds_changed": {"broken": {"Si–O": 2, "P–O": 1}, "made": {"Si–O": 2}}, "neighbours_Å": "O 2.02, O 2.09, O 2.22, O 2.52, O 2.59", "guest's_Bader_charge_e": 2.3, "cell's_moment_μB": 0, "atoms_within_3.6_Å_of_the_guest_xyz": "O -1.86 0.11 0.79; O 0.54 1.58 1.25; O 0.26 -1.94 1.04; O -1.35 0.04 -2.14; O 0.98 0.88 -2.23; Si 0.74 1.52 2.83; Si -0.39 0.85 -3.20; O 1.41 0.05 3.07; Si -2.76 1.11 1.63; O -0.87 3.43 -0.57"}, "cell 3": {"from_its_crystal_eV": -3.24, "charge_correction_in_that_eV": 0.48, "film's_bonds_changed": {"broken": {"P–O": 1}}, "neighbours_Å": "O 2.03, O 2.18, O 2.40, O 2.45, O 2.58, O 2.69, O 2.84", "guest's_Bader_charge_e": 2.31, "cell's_moment_μB": 0, "highest_filled_level": {"over_the_film's_valence_edge_eV": 0.71, "share_on_the_guest": 0.01}, "atoms_within_3.6_Å_of_the_guest_xyz": "O -0.47 0.74 -1.83; O 0.75 1.98 0.50; O -1.51 -1.67 -0.86; O 2.25 0.56 -0.81; O -0.27 -0.03 2.56; O -1.94 1.38 1.27; O 2.37 -1.27 0.90; P 2.21 2.14 0.00; Si -0.03 -0.11 -3.08; O 0.75 -1.49 -2.61; Si -1.25 1.30 2.74; Si 3.27 -0.60 -0.28"}}}, "+2": {"mean_from_its_crystal_eV": {"r²SCAN": -1.14, "r²SCAN+rVV10": -1.37, "PBEsol": -0.77}, "mean_from_the_free_atom_eV": {"r²SCAN": -5.25, "r²SCAN+rVV10": -5.71, "PBEsol": -5.39, "HSE06": -5.4, "DD-PBE0": -6.11}, "r²SCAN_lowest_sites": {"cell 1": {"from_its_crystal_eV": -1.3, "the_same_in_VASP_6.6.1_eV": -1.27, "charge_correction_in_that_eV": 1.65, "film's_bonds_changed": {"broken": {"P–O": 1}}, "neighbours_Å": "O 2.21, O 2.21, O 2.25, O 2.27, O 2.39, O 2.43", "guest's_Bader_charge_e": 2.32, "cell's_moment_μB": 1.0, "guest's_Hirshfeld_moment_μB": 0.02, "lowest_empty_level": {"over_the_film's_valence_edge_eV": 0.85, "share_on_the_guest": 0.03}, "atoms_within_3.6_Å_of_the_guest_xyz": "O 0.54 -1.00 -1.90; O -0.12 -1.92 1.10; O 1.90 -0.57 1.07; O -2.04 -0.31 -0.94; O 1.72 1.65 -0.27; O -0.57 2.32 0.47; P 1.24 -1.74 1.77; Si 0.90 3.02 0.14; P -0.07 -2.27 -2.38; P -2.68 -1.08 -2.04; Si 3.04 1.42 -1.26; O -2.77 1.66 1.57"}, "cell 2": {"from_its_crystal_eV": -0.98, "charge_correction_in_that_eV": 1.69, "film's_bonds_changed": {"broken": {"Si–O": 2, "P–O": 1}, "made": {"Si–O": 2}}, "neighbours_Å": "O 2.05, O 2.07, O 2.19, O 2.54, O 2.57", "guest's_Bader_charge_e": 2.31, "cell's_moment_μB": 1.0, "atoms_within_3.6_Å_of_the_guest_xyz": "O -1.93 0.17 0.67; O 0.50 1.50 1.33; O 0.19 -1.89 1.11; O 0.93 0.89 -2.19; O -1.39 0.04 -2.16; Si -0.42 0.88 -3.19; Si 0.73 1.50 2.91; Si -2.70 1.13 1.66; O 1.45 0.06 3.21"}, "cell 3": {"from_its_crystal_eV": -1.13, "charge_correction_in_that_eV": 1.7, "film's_bonds_changed": {"broken": {"P–O": 1}}, "neighbours_Å": "O 2.02, O 2.25, O 2.32, O 2.47, O 2.53, O 2.84", "guest's_Bader_charge_e": 2.35, "cell's_moment_μB": 1.0, "guest's_Hirshfeld_moment_μB": 0.01, "highest_filled_level": {"over_the_film's_valence_edge_eV": -1.05, "share_on_the_guest": 0.01}, "lowest_empty_level": {"over_the_film's_valence_edge_eV": 1.47, "share_on_the_guest": 0.01}, "atoms_within_3.6_Å_of_the_guest_xyz": "O -0.07 0.84 -1.83; O -1.29 -1.57 -0.97; O 1.18 1.97 0.35; O -0.04 0.18 2.47; O -1.65 1.56 1.12; O 2.58 -0.97 0.68; O 2.79 0.81 -1.18; Si 0.28 0.05 -3.16; Si -1.00 1.52 2.63; O 1.07 -1.34 -2.76; P 2.43 2.18 -0.45"}}}, "+3": {"mean_from_its_crystal_eV": {"r²SCAN": -0.6, "r²SCAN+rVV10": -0.9, "PBEsol": -0.48}, "mean_from_the_free_atom_eV": {"r²SCAN": -4.71, "r²SCAN+rVV10": -5.23, "PBEsol": -5.09, "HSE06": -5.31, "DD-PBE0": -6.42}, "r²SCAN_lowest_sites": {"cell 1": {"from_its_crystal_eV": 0.16, "the_same_in_VASP_6.6.1_eV": 0.25, "charge_correction_in_that_eV": 3.68, "film's_bonds_changed": "none", "neighbours_Å": "O 2.14, O 2.35, O 2.45, O 2.46, O 2.49, O 2.63", "guest's_Bader_charge_e": 2.4, "cell's_moment_μB": 0, "lowest_empty_level": {"over_the_film's_valence_edge_eV": 1.88, "share_on_the_guest": 0.71}, "atoms_within_3.6_Å_of_the_guest_xyz": "O 0.24 1.84 -1.06; O 2.16 -0.93 -0.08; O -1.88 -0.24 1.55; O -0.84 -2.24 0.58; O 1.73 0.81 1.60; O -1.18 -1.58 -1.74; Si -1.46 -1.82 2.07; Si 3.02 -0.14 1.14; O -2.05 2.25 1.27; Si -1.46 -2.93 -0.79; Si -3.02 0.95 1.15; O -0.14 -1.66 2.97; O -3.46 0.65 -0.38"}, "cell 2": {"from_its_crystal_eV": -0.51, "charge_correction_in_that_eV": 3.41, "film's_bonds_changed": {"broken": {"Si–O": 1}, "made": {"Si–O": 2}}, "neighbours_Å": "O 2.17, O 2.19, O 2.29, O 2.35, O 2.60, O 2.94", "guest's_Bader_charge_e": 2.37, "cell's_moment_μB": 0, "lowest_empty_level": {"over_the_film's_valence_edge_eV": 2.7, "share_on_the_guest": 0.64}, "atoms_within_3.6_Å_of_the_guest_xyz": "O -0.72 -0.25 2.03; O 0.08 -1.74 -1.34; O 1.74 1.18 -0.90; O 1.99 -1.24 0.12; O -0.18 2.55 -0.48; O -2.42 1.46 -0.81; Si 1.66 -2.16 -1.29; P 1.38 2.63 -0.81; Si -1.46 2.53 -1.58; O -2.36 -2.16 -1.26; O -1.28 -0.69 -3.19; O -0.89 1.85 -2.92; Si -1.33 -2.17 -2.54"}, "cell 3": {"from_its_crystal_eV": -1.44, "charge_correction_in_that_eV": 3.64, "film's_bonds_changed": {"broken": {"Si–O": 1}, "made": {"Si–O": 1}}, "neighbours_Å": "O 2.15, O 2.18, O 2.43, O 2.43, O 2.45, O 2.52", "guest's_Bader_charge_e": 2.38, "cell's_moment_μB": 0, "lowest_empty_level": {"over_the_film's_valence_edge_eV": 2.76, "share_on_the_guest": 0.66}, "atoms_within_3.6_Å_of_the_guest_xyz": "O 1.55 0.77 1.27; O -1.25 0.56 1.70; O 0.89 -2.26 0.10; O -0.78 0.24 -2.29; O 1.19 1.55 -1.48; O -1.63 -1.91 0.25; P -1.34 -0.34 2.90; Si -0.52 -3.16 0.26; Si 0.31 1.40 -2.89; O 0.03 -1.06 3.05; O -0.62 3.26 0.18; O 3.16 -0.05 -1.09; P 2.42 1.99 1.48; Si 2.85 1.51 -1.28"}}}}, "doubts": ["Some of these results are doubtful; see the notes after them."], "notes_on_the_results": {"doubts": ["At charge +2 in cell 2, in r²SCAN, r²SCAN+rVV10, PBEsol and HSE06, a hole lies in the film, or in a new bond between its anions.", "At charge +2 in cell 2, in DD-PBE0, much of the spin lies in the film, away from the guest.", "At charge +2 in cell 3, the program questions the state or energy in r²SCAN, r²SCAN+rVV10 and PBEsol (unconfirmed_state)."]}, "run_times": ["relaxations with a learned potential, and not DFT, 24 runs (111 atoms): 5 to 38 s each on one shared H100.", "relaxations at each charge, in r²SCAN at the searches' cutoff, in our DFT code, 3 runs (111 atoms): 1,276 to 2,123 s each on 16 vCPUs (AMD EPYC 9755, Intel Xeon 6975P-C).", "relaxations at each charge, in r²SCAN at the searches' cutoff, in our DFT code, 6 runs (111 atoms): 77 to 379 s each on 4 vCPUs (AMD EPYC 9755).", "single points in r²SCAN, then r²SCAN+rVV10, then PBEsol, with the search for lower states, in our DFT code, 15 runs (110 to 111 atoms): 50 to 869 s each on 8 vCPUs (AMD EPYC, AMD EPYC 9755, Intel Xeon).", "single points in HSE06, then DD-PBE0, with the search for lower states, in our DFT code, 3 runs (110 atoms): 14 to 17 s each on one H200.", "relaxations of the film with the guest taken out, in r²SCAN at the searches' cutoff, in our DFT code, 4 runs (110 atoms): 347 to 654 s each on 4 vCPUs (AMD EPYC 9755).", "single points in r²SCAN, with the search for lower states, in our DFT code, 4 runs (110 atoms): 103 to 287 s each on 8 vCPUs (AMD EPYC 9755, Intel Xeon 6975P-C).", "single points in HSE06, then DD-PBE0, with the search for lower states, in our DFT code, 12 runs (111 atoms): 15 to 46 s each on one H100.", "the free atom in r²SCAN, in our DFT code (1 atoms): 145 s on 8 vCPUs (AMD EPYC).", "the free atom in r²SCAN+rVV10, in our DFT code (1 atoms): 207 s on 8 vCPUs (AMD EPYC).", "the free atom in PBEsol, in our DFT code (1 atoms): 84 s on 8 vCPUs (AMD EPYC).", "the free atom in HSE06, in our DFT code (1 atoms): 171 s on 8 vCPUs (AMD EPYC).", "the free atom in DD-PBE0, in our DFT code (1 atoms): 473 s on 8 vCPUs (AMD EPYC).", "the guest's own crystal, relaxed in r²SCAN, in our DFT code (2 atoms): 64 s on 8 vCPUs (AMD EPYC).", "the guest's own crystal, relaxed in r²SCAN+rVV10, in our DFT code (2 atoms): 63 s on 8 vCPUs (AMD EPYC).", "the guest's own crystal, relaxed in PBEsol, in our DFT code (2 atoms): 26 s on 8 vCPUs (AMD EPYC)."]}